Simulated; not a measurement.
{"formula": "SrAg2Ta2O7", "space_group": "Immm", "property": "lattice thermal conductivity", "of": {"temperature_K": 600}, "method": {"name": "the phonons' Boltzmann equation by relaxation times, with three-phonon and isotope scattering, and wave-like tunnelling between branches, on forces from r²SCAN", "program": "The DFT code and phono3py 4.13, with our own scripts for the force constants", "known_error": "In our tests near 300 K, some in PBEsol, crystals that were too anharmonic for this method or had imaginary modes came out at 0.3 to 4 times the measured value."}, "notes": ["The crystal is taken as perfectly ordered, and any mixing of its elements on one kind of site, as in a solid solution, would usually lower the conductivity, and greatly if their masses differ widely.", "Wavevectors q are in the reciprocal axes of the conventional cell.", "The values leave out spin–orbit coupling.", "The remaining notes are on the crystal's structure and ground state.", "r²SCAN puts Cu's and Ag's filled d levels too high, so such a compound's gap is typically 0.8 to 1.5 eV too narrow, and can close."], "caution": "Some of these results are doubtful; see the notes after them.", "structure": {"cell": {"a": 3.959, "b": 3.968, "c": 21.188}, "sites": [["Ag", "4i", 0, 0, 0.2464], ["Sr", "2b", 0, 0.5, 0.5], ["Ta", "4j", 0.5, 0, 0.4023], ["O", "2d", 0.5, 0, 0.5], ["O", "4i", 0, 0, 0.0884], ["O", "4i", 0, 0, 0.4119], ["O", "4j", 0.5, 0, 0.3127]], "relaxed_in": "r²SCAN", "starting_structure": "a calculated one from the Alexandria database"}, "values": {"conductivity_W_per_m_K": null}, "ground_state": {"method": "r²SCAN", "program": "dft", "energy_above_hull_meV_per_atom": 56, "magnetic_order": "none"}, "notes_on_the_results": {"notes": ["The conductivity isn't settled, since the fitted force constants give imaginary phonons, among them one of 11i cm⁻¹ at q = (1/2, 1/2, 0) (in the Brillouin zone of Immm), moving the atoms mostly along c, with 84% of its kinetic energy on Ag and 14% on O, so the crystal may be unstable at 0 K in this method, though the error from the fit or the k-points can be as large in a soft mode.", "With the imaginary modes simply left out, phono3py gives 1.2 W/(m K) at 600 K, as a mean over directions, with principal values from 0.79 to 1.4. That is by relaxation times and tunnelling, and without four-phonon scattering. It may be far off, and counts as no value. In our test in DFT, five real crystals with modes of up to 110i cm⁻¹ came out at 0.3 to 1.9 times their measured conductivities.", "Its harmonic spectrum, by frozen waves, leaves it unsettled whether any mode is imaginary. The lowest came out at 5i cm⁻¹ at q = (1/2, 1/2, 0)."]}, "run_times": {"this_property": ["Drawing of randomly displaced supercells: 3 s on 4 vCPUs (Intel Xeon).", "r²SCAN single point, 82 runs: from 8 s (60 atoms, 2×2×2 k-mesh) to 33 s (60 atoms, 3×3×3 k-mesh) on 16 vCPUs, summing to 17 min.", "r²SCAN single point, 40 runs: from 15 s (36 atoms, 12 k-points) to 52 s (48 atoms, 2×2×2 k-mesh) on 4 vCPUs, summing to 20 min.", "r²SCAN DFPT permittivity and Born charges with their ground state (12 atoms, 96 k-points, further k-points of its own for the field's response): 37 s on 16 vCPUs (AMD EPYC).", "phono3py, harmonic phonons, after a fit of force constants to given forces (12 atoms, 726 q-points): 49 s on 16 vCPUs (AMD EPYC).", "phono3py, phonon Boltzmann transport by relaxation times with three-phonon scattering, after a fit of force constants to given forces (12 atoms, 726 q-points): 3.7 min on 16 vCPUs (AMD EPYC).", "Together these used 7.2 vCPU-hours."]}}